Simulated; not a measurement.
{"formula": "Bi2AsS2", "space_group": "C2/m", "property": "point defect", "of": {"defect": "Bi vacancy", "site": ["Bi", "4i", 0.2736, 0, 0.8331]}, "method": {"name": "DD-RSH-CAM supercell at one k-point, with the atoms held where r²SCAN+rVV10 left them after a search in PBEsol, and corrected for its size", "program": "VASP 6.6.1, with our DFT code for the band gap and the permittivities, and pydefect 0.10.1 for the correction", "known_error": "This sort of defect wasn't checked systematically, but donors' levels deeper than 0.1 eV were 0.4 eV from measured ones on average, and anion vacancies' 0.2 eV."}, "notes": ["Those differ slightly, which adds to the error of any difference between the runs, and can by itself fail a check.", "Charges from +3 to −3 were calculated, in a supercell of 50 atoms whose images lie 10.8 Å apart. There, at one mean-value k-point, away from Γ, VASP relaxed 25 defect structures with PBEsol, and then, with r²SCAN+rVV10, the best at each charge that the defect held. A relaxation stops, often at its first step in the second functional, once it is predicted to gain under 4 meV more in the first or 8 meV in the second, and that gain is counted. One that runs out of steps may have up to 50 meV left. The size correction (after Kumagai and Oba) uses a static permittivity of 17 to 65 by axis, from our DFT code's perturbation theory with r²SCAN. That functional gives this crystal a direct gap of only 0.53 eV, so the permittivity is a rough one, from a coarse k-mesh that avoids the points of high symmetry. Of two sites it is on the one that is lowest at a charge of +1, by 1.46 eV in PBEsol. Its other charges were started only there, and on another site its levels may differ.", "Only the nearest neighbours are listed, so longer bonds may be left out.", "The remaining notes are on the crystal's structure and ground state.", "Without spin–orbit coupling, the gap in r²SCAN+rVV10 of a compound of Pb, Bi or Po can be far wider than the real one, as it is in PbTe and Bi₂Te₃.", "With spin–orbit coupling a gap in r²SCAN+rVV10 is usually too narrow, so it needn't be nearer the real one than the gap without."], "caution": "Some of these results are doubtful; see the notes after them.", "values": {"host_band_gap_eV": 0.55}, "structure": {"cell": {"a": 10.841, "b": 4.057, "c": 12.699, "beta": 112.94}, "sites": [["Bi", "4i", 0.087, 0, 0.3975], ["Bi", "4i", 0.2736, 0, 0.8331], ["As", "4i", 0.1152, 0, 0.0088], ["S", "4i", 0.3317, 0, 0.4211], ["S", "4i", 0.4737, 0, 0.7634]], "relaxed_in": "r²SCAN+rVV10", "starting_structure": "a calculated one, made by putting other elements into a structure from the Materials Project or the Crystallography Open Database and relaxing it with the learned potential PET-OMat"}, "ground_state": {"method": "r²SCAN+rVV10", "program": "our DFT code", "energy_above_hull_meV_per_atom": 15, "magnetic_order": "none"}, "notes_on_the_results": {"notes": ["VASP then ran DD-RSH-CAM on four of the defect's structures and on the perfect cell, with the atoms held. Those are the states that were stable in r²SCAN or might become so, and the hybrid hasn't tested any other charge. The valence-band top is the perfect cell's highest level, moved by r²SCAN's step from its k-point to the true top, and the gap of 0.6 eV is DD-RSH-CAM's by our DFT code. Spin–orbit coupling is left out, and may narrow that gap by up to about 1 eV. DD-RSH-CAM's share of exact exchange falls from 100% at short range to 7% at long range, which is the inverse of the crystal's electronic permittivity, and is half way between at 0.4 Å.", "As the Fermi level rises through the gap, the defect's charge seems to go from +1 to −3. (+1/−3) isn't settled: at a charge of −2, its hole might trap itself in so polar a crystal, and no distortion that would trap it was calculated. Whatever that state's energy, the charges −1 and −3 cross 0.40 eV above the valence-band top and 0.15 eV below the conduction-band bottom. The charge of +1 may not be stable at all, since the state at a charge of −2 may lie lower.", "Counting from the valence-band top, the study from r²SCAN+rVV10's energies, in HSE06's gap of 0.7 eV, has (+1/−3) unsettled at 0.40 eV.", "At a charge of +1, one As atom nearby moves 2.0 Å towards the site, and then has 1 S at 2.25 Å and 2 As at 2.56 to 2.60 Å, and 5 atoms have between them formed 1 As–S bond of 2.25 Å, 1 As–As bond of 2.56 Å and 1 Bi–S bond of 2.75 Å. At a charge of −3, its nearest S (at first 2.64 Å away) moves about 0.05 Å inwards, and its 2 nearest As (at first 2.78 Å away) move about 0.45 Å inwards.", "These further numbers aren't settled. By DD-RSH-CAM's own states, at +1, 0, −1 and −3, (+1/−3) lies 0.09 eV below the conduction-band bottom.", "The study in r²SCAN has these doubts, which the hybrid hasn't tested. Two or more of the vacancy's holes can bond the anions around it in many ways, and the search began from few of those. In our tests on cations' vacancies a wider one lowered some states by over 1 eV, and changed the stable charges of 25 of 38, mostly by adding a positive one low in the gap. So at the charges that hold that many holes the energy may be too high, and a stable charge or a level may be missing or wrong. A separate search, for the crystal's doping limits, found this defect lower, with a formation energy at the valence-band top of 2.38 eV at a charge of −3, though perhaps on another site. So a stable charge or a level may be missing or wrong here."]}, "run_times": {"this_property": ["Our DFT code, r²SCAN DFPT permittivity and Born charges with their ground state (10 atoms, 180 k-points, further k-points of its own for the field's response): 2.2 min on 16 vCPUs (AMD EPYC).", "Our DFT code, RPA@r²SCAN dielectric matrix at one q-point with its ground state (10 atoms, 3 k-points, 1,073 empty bands, 150 eV screening cutoff): 22 s on 16 vCPUs (AMD EPYC).", "Our DFT code, DD-RSH-CAM single point (10 atoms, 100 k-points): 2.9 min on 16 vCPUs (AMD EPYC).", "Our DFT code, DD-RSH-CAM's screened stand-in single point with band energies (10 atoms, 100 k-points, bands at 5 k-points): 6.4 min on 16 vCPUs (Intel Xeon).", "Our DFT code, r²SCAN single point, 2 runs (10 atoms): 8 s (36 k-points) and 12 s (180 k-points) on 4 vCPUs (Intel Xeon).", "Our DFT code, r²SCAN single point with band energies, 3 runs (10 atoms): from 14 s (100 k-points, bands at 4 k-points) to 22 s (108 k-points, bands at 39 k-points) on 4 vCPUs, summing to 58 s.", "Our DFT code, HSE06 single point with band energies (10 atoms, 100 k-points, bands at 5 k-points): 4.3 min on 16 vCPUs (AMD EPYC).", "Our DFT code, r²SCAN DFPT permittivity and Born charges with their ground state (10 atoms, 40 k-points): 2.0 min on 16 vCPUs (AMD EPYC).", "Our DFT code, r²SCAN DFPT Γ-point phonons with their ground state (10 atoms, 40 k-points): 7.0 min on 16 vCPUs (AMD EPYC).", "pydefect, finite-size charge corrections, 30 runs: 1 to 4 s each on 4 vCPUs (AMD EPYC), summing to 71 s.", "Its runs, timed or not, include those on the perfect crystal, and the semilocal search for the defect's structures."]}}